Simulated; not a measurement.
{"material": "amorphous Hf₆₆Sc₂₀Zr₁₄ oxide", "family": "amorphous high-κ oxides", "design": {"base": "Hf", "second": "Sc", "second_percent": 20, "third": "Zr", "third_percent": 14, "fourth": null, "fourth_percent": 0, "nitrogen": 0}, "nominal_atomic_percent": {"Hf": 22.76, "O": 65.52, "Sc": 6.9, "Zr": 4.83}, "method": "One cell of this glass, which learned potentials quenched from the melt and DFT then relaxed. One cell's values scatter about the glass's. Springs kept the hot anions from pairing. So fast a quench leaves more disorder than a real glass has, and the composition may really crystallise or unmix. VASP then calculated the cells in r²SCAN+rVV10 at one k-point, without spin. A cell counts as relaxed if no force is over 0.15 eV/Å. A learned potential proposes how the ions follow a strain or a field, and directions in which it slides are pinned. That can leave one cell's modulus a fifth too high. The moduli are Voigt's averages, an upper bound. Neighbours are counted within 1.32 times the cation's usual distance to its three nearest anions, and their means are over the cations. The mean bond length averages each kind of bond's median. The formation energy is from the elements' crystals and molecules, whose runs had their own cutoff and k-meshes, with no correction. The electrons' responses are plain r²SCAN's. The spectrum is of independent electrons on a finer mesh, with the empty bands raised by HSE06's shift. Tauc's line is fitted where α is 30,000 to 200,000 per cm, and no gap is given where it ends well below the cells' lowest transitions. The index is at 633 nm, from ε∞ in a finite field, with that spectrum's dispersion.", "check_against_measurements": {"summary": "Against measurements on dense films and bulk glasses of oxides and oxynitrides, this method's mean error, and its root-mean-square error in a change, were: density 1% low and 5% (45 cases); Young's modulus 18% low and 21% (29 cases); index 1% high and 3% (34 cases); dielectric constant κ 3% low and 37% (76 cases); Tauc gap 13% low and 23% (31 cases, and 1 with no value). Over amorphous materials of all sorts, they were 1% high and 2% for 50 bond lengths, and 1% high and 13% for 53 coordination numbers. No formation energy or thermal conductivity was compared.", "properties": {"density": {"bar": "met", "least_change_taken_as_resolved": "12%"}, "Young's modulus": {"bar": "missed, with an error in a change of 21% (23% among films), against a bar of 11% and 64% for predicting no change", "least_change_taken_as_resolved": "26%"}, "refractive index": {"bar": "missed, with an error in a change of 4.1% among films, against a bar of 3.5% and 19% for predicting no change", "least_change_taken_as_resolved": "7%"}, "dielectric constant κ": {"bar": "missed, with an error in a change of 37% (45% among films), against a bar of 15% and 90% for predicting no change", "least_change_taken_as_resolved": "57%"}, "Tauc gap": {"bar": "missed, with an error in a change of 23%, against a bar of 9% and 39% for predicting no change", "least_change_taken_as_resolved": "26%"}, "mean bond length": {"bar": "missed, with an error in a change of 2.7% among films, against a bar of 2% and 22% for predicting no change", "least_change_taken_as_resolved": "4%"}, "mean coordination number": {"bar": "missed, with an error in a change of 13% (15% among films), against a bar of 10% and 69% for predicting no change", "least_change_taken_as_resolved": "17%"}}}, "atoms_in_the_cell": {"Hf": 23, "O": 66, "Sc": 8, "Zr": 4}, "density_g_per_cm3": 7.642, "youngs_modulus_gpa": 123.099, "mean_coordination": 6.029, "mean_bond_length_angstrom": 2.099, "formation_energy_ev_per_atom": -3.734, "static_dielectric_constant": 17.926, "refractive_index": 2.072, "tauc_gap_ev": 5.527, "bulk_modulus_gpa": 106.767, "shear_modulus_gpa": 47.062, "electronic_dielectric_constant": 4.165, "hse06_gap_between_levels_at_gamma_ev": 5.451, "failures": [], "structure_from_the_learned_potential": {"cubic_cell_side_angstrom": 10.867, "positions_angstrom": {"Hf": [[5.496, 4.291, 10.449], [5.076, 4.143, 6.856], [8.094, 2.157, 6.0], [3.796, 2.721, 1.902], [0.422, 5.652, 9.809], [3.064, 1.688, 9.284], [5.691, 8.193, 4.025], [6.965, 7.451, 9.535], [10.607, 2.053, 8.972], [4.289, 9.559, 9.576], [7.094, 2.105, 2.607], [0.359, 2.26, 3.458], [10.031, 8.192, 0.807], [1.108, 8.52, 3.799], [3.579, 6.677, 8.083], [1.807, 10.283, 0.997], [10.698, 4.183, 6.335], [9.379, 0.723, 1.057], [8.178, 4.38, 8.612], [0.669, 5.808, 2.259], [3.417, 9.965, 6.43], [2.562, 2.271, 6.034], [9.232, 7.287, 7.094]], "O": [[9.011, 9.717, 1.762], [1.655, 9.295, 5.647], [3.714, 0.728, 5.213], [7.019, 2.712, 4.478], [6.367, 6.271, 4.438], [8.639, 0.896, 3.194], [1.102, 8.278, 1.657], [9.629, 5.871, 5.518], [10.829, 4.054, 2.584], [3.809, 4.598, 2.741], [5.153, 6.001, 0.62], [6.278, 9.475, 10.186], [2.061, 5.71, 8.721], [9.034, 1.151, 9.968], [10.144, 7.232, 2.962], [4.05, 9.054, 4.749], [7.498, 8.223, 3.028], [4.08, 3.504, 5.269], [7.156, 0.613, 0.954], [9.772, 2.958, 5.032], [1.296, 2.14, 10.132], [1.013, 2.933, 7.49], [8.842, 0.151, 5.859], [3.411, 8.824, 0.412], [0.898, 1.219, 5.202], [1.51, 4.099, 5.252], [3.271, 0.752, 1.403], [7.967, 8.662, 8.203], [10.853, 0.24, 8.09], [7.021, 3.758, 6.933], [2.387, 10.574, 9.85], [0.342, 0.927, 1.933], [3.834, 2.836, 7.714], [9.312, 2.98, 7.544], [4.82, 0.694, 9.591], [10.161, 6.041, 0.72], [7.13, 0.93, 7.58], [10.381, 9.552, 4.318], [5.4, 9.594, 2.465], [10.18, 5.533, 7.966], [10.835, 9.992, 10.838], [7.45, 5.357, 10.327], [8.242, 8.15, 5.569], [6.541, 10.0, 4.899], [3.856, 3.118, 10.718], [1.872, 5.751, 0.64], [4.946, 7.571, 9.263], [7.86, 5.304, 2.52], [5.122, 1.61, 2.918], [10.645, 8.661, 7.269], [5.165, 9.641, 7.452], [6.844, 3.025, 9.556], [9.888, 3.99, 9.941], [8.084, 7.874, 0.244], [2.294, 2.446, 3.243], [1.778, 6.568, 3.805], [5.951, 3.566, 1.512], [4.919, 5.112, 8.657], [0.01, 7.624, 9.784], [2.806, 8.625, 8.13], [8.718, 2.677, 1.445], [2.202, 9.995, 3.026], [4.461, 7.072, 2.882], [2.586, 0.664, 7.458], [7.636, 6.23, 7.967], [4.035, 5.939, 6.283]], "Sc": [[8.463, 9.909, 3.957], [8.783, 4.54, 0.906], [0.777, 9.385, 8.947], [6.988, 9.431, 1.215], [6.895, 0.996, 9.692], [3.112, 5.153, 4.541], [3.489, 6.987, 1.152], [5.729, 5.417, 2.57]], "Zr": [[7.106, 9.945, 6.829], [4.04, 10.8, 3.331], [10.866, 10.501, 6.124], [8.401, 6.558, 4.001]]}}, "structure_relaxed_by_dft": {"cubic_cell_side_angstrom": 10.855, "positions_angstrom": {"Hf": [[5.486, 4.288, 10.435], [5.069, 4.144, 6.83], [8.09, 2.153, 5.993], [3.794, 2.709, 1.901], [0.417, 5.652, 9.797], [3.059, 1.691, 9.275], [5.691, 8.177, 4.039], [6.947, 7.438, 9.537], [10.592, 2.064, 8.953], [4.275, 9.548, 9.576], [7.092, 2.097, 2.594], [0.341, 2.246, 3.461], [10.014, 8.181, 0.808], [1.109, 8.504, 3.799], [3.582, 6.671, 8.067], [1.792, 10.283, 1.005], [10.685, 4.191, 6.33], [9.376, 0.712, 1.043], [8.159, 4.379, 8.595], [0.657, 5.791, 2.251], [3.414, 9.955, 6.435], [2.563, 2.275, 6.021], [9.216, 7.286, 7.105]], "O": [[8.998, 9.701, 1.769], [1.652, 9.286, 5.633], [3.696, 0.727, 5.203], [7.003, 2.696, 4.474], [6.366, 6.245, 4.448], [8.673, 0.915, 3.185], [1.088, 8.279, 1.654], [9.643, 5.885, 5.519], [10.809, 4.034, 2.571], [3.799, 4.597, 2.715], [5.155, 6.006, 0.615], [6.267, 9.443, 10.185], [2.056, 5.715, 8.703], [9.018, 1.146, 9.945], [10.134, 7.216, 2.959], [4.054, 9.04, 4.761], [7.497, 8.198, 3.037], [4.076, 3.505, 5.242], [7.156, 0.6, 0.965], [9.763, 2.964, 5.023], [1.285, 2.11, 10.133], [1.012, 2.938, 7.488], [8.835, 0.155, 5.844], [3.413, 8.817, 0.434], [0.891, 1.23, 5.204], [1.511, 4.105, 5.249], [3.266, 0.753, 1.41], [7.964, 8.655, 8.217], [10.847, 0.247, 8.079], [7.018, 3.752, 6.927], [2.384, 10.561, 9.849], [0.348, 0.915, 1.933], [3.826, 2.843, 7.694], [9.302, 2.983, 7.524], [4.813, 0.692, 9.583], [10.15, 6.035, 0.715], [7.128, 0.929, 7.571], [10.369, 9.541, 4.303], [5.393, 9.561, 2.471], [10.159, 5.538, 7.964], [10.806, 9.989, 10.826], [7.436, 5.352, 10.312], [8.209, 8.146, 5.58], [6.536, 10.004, 4.879], [3.852, 3.113, 10.703], [1.863, 5.752, 0.632], [4.927, 7.56, 9.26], [7.857, 5.29, 2.513], [5.129, 1.597, 2.904], [10.629, 8.661, 7.258], [5.171, 9.621, 7.45], [6.833, 3.022, 9.548], [9.88, 3.979, 9.922], [8.076, 7.852, 0.254], [2.285, 2.439, 3.244], [1.783, 6.558, 3.777], [5.947, 3.563, 1.507], [4.918, 5.107, 8.636], [0.004, 7.621, 9.771], [2.802, 8.625, 8.118], [8.71, 2.666, 1.416], [2.204, 9.976, 3.027], [4.467, 7.056, 2.892], [2.589, 0.664, 7.455], [7.617, 6.228, 7.956], [4.026, 5.94, 6.263]], "Sc": [[8.462, 9.907, 3.937], [8.777, 4.532, 0.897], [0.773, 9.39, 8.941], [6.973, 9.404, 1.224], [6.89, 1.0, 9.678], [3.114, 5.16, 4.522], [3.482, 6.98, 1.164], [5.73, 5.408, 2.566]], "Zr": [[7.108, 9.924, 6.813], [4.041, 10.784, 3.334], [10.853, 10.486, 6.116], [8.395, 6.542, 4.003]]}}, "run_times": ["melt and quench on the learned potential PET-MAD-S 1.6 (with VASP's single points, to correct its pressure), 6 runs (96 to 104 atoms): 5,856 to 10,837 s each on 4 vCPUs (AMD EPYC).", "r²SCAN+rVV10 relaxation in VASP, 6 runs (96 to 104 atoms): 298 to 1,497 s each on 16 vCPUs (AMD EPYC, Intel Xeon).", "r²SCAN response to a field in VASP, 4 runs (99 to 104 atoms): 1,790 to 3,824 s each on 16 vCPUs (AMD EPYC).", "r²SCAN+rVV10 force constants in VASP, 4 runs (99 to 104 atoms): 446 to 1,274 s each on 16 vCPUs (AMD EPYC).", "r²SCAN+rVV10 elastic constants in VASP, 6 runs (96 to 104 atoms): 558 to 1,457 s each on 16 vCPUs (AMD EPYC, Intel Xeon).", "HSE06 levels in VASP, 4 runs (99 to 104 atoms): 185 to 516 s each on 16 vCPUs (AMD EPYC, Intel Xeon).", "r²SCAN optical spectrum in VASP, 4 runs (99 to 104 atoms): 716 to 1,108 s each on 16 vCPUs (AMD EPYC, Intel Xeon)."]}